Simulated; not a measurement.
{"formula": "PdAuAl", "space_group": "P-62m", "property": "electric field gradients and quadrupole couplings", "method": {"name": "r²SCAN", "program": "our DFT code", "known_error": "These runs use's own PAW data, which differ from the ground state's."}, "notes": ["The gradients are for atoms at rest. Vzz is the tensor's principal value of largest size. A coupling is the size of eQVzz/h, for the isotope's tabulated quadrupole moment Q (Stone, IAEA, INDC(NDS)-0833, 2021). A site's number counts its element's sites in the structure's order.", "Spin–orbit coupling is left out, which can move the gradients at and beside Au. In our tests it moved some heavy elements' by next to nothing, and Bi's in Bi₂Se₃ by over half."], "caution": "Some of these results are doubtful; see the notes after them.", "values": {"sites": {"Pd": {"Vzz_1e21_V_per_m2": 2.98, "asymmetry": 0.78, "isotope": "105Pd", "quadrupole_coupling_size_MHz": 47.5, "highest_NQR_line_MHz": 13.0}, "Au": {"Vzz_1e21_V_per_m2": -8.24, "asymmetry": 0.92, "Vzz_axis": "at right angles to c (towards a neighbouring Al)", "isotope": "197Au", "quadrupole_coupling_size_MHz": 109, "highest_NQR_line_MHz": 61.8}, "Al1": {"Vzz_1e21_V_per_m2": 0.24, "asymmetry": 0.0, "isotope": "27Al", "quadrupole_coupling_size_MHz": 0.864, "highest_NQR_line_MHz": 0.259}, "Al2": {"Vzz_1e21_V_per_m2": 2.54, "asymmetry": 0.0, "isotope": "27Al", "quadrupole_coupling_size_MHz": 9.02, "highest_NQR_line_MHz": 2.71}}}, "structure": {"cell": {"a": 7.018, "c": 3.252}, "sites": [["Pd", "3f", 0.2796, 0, 0], ["Au", "3g", 0.6189, 0, 0.5], ["Al", "1b", 0, 0, 0.5], ["Al", "2c", "1/3", "2/3", 0]], "relaxed_in": "r²SCAN", "starting_structure": "a guess, made by putting other elements into another crystal's structure, and relaxing or resizing it with learned potentials"}, "ground_state": {"method": "r²SCAN", "program": "our DFT code", "energy_above_hull_meV_per_atom": 0, "magnetic_order": "none"}, "notes_on_the_results": {"notes": ["By Löwdin's projections in our DFT code, Au's d orbitals hold 9.63 electrons, and dxy + dx²−y² − (dxz + dyz)/2 − dz² is −0.01, with z along the axis of Vzz. These counts move charge from anions to cations, so they compare only between sites with like neighbours, and to about 0.03 electron. A positive imbalance makes Vzz more positive, but uneven p orbitals, which aren't counted, often outweigh it.", "The gradient at Pd is what is left of large parts that cancel. In our repeats of gradients over 0.3 × 10²¹ V/m² that passed our other checks, our DFT code's and VASP's sizes differed by over a quarter at 3 of 36 sites of Pd.", "The gradient at Au is less sure than the known error says. Those of linear gold(I) were 11 to 38% too small, and those of square-planar gold(III) up to 1.9 mm/s off, most of all where the measured one is near zero.", "At Pd, Al1 and Al2, a coarser mesh of k-points may change the gradient by up to a quarter, or by 0.04 × 10²¹ V/m² where it is small.", "Where the asymmetry is near 1, Vzz's sign and axis say little.", "The remaining notes are on the crystal's structure and ground state.", "An estimate puts this formula's other structure higher. It rests on a stored DFT result in VASP's r²SCAN, shifted by a fit to the scale of our DFT code's r²SCAN. Only the shift depends on a structure that a learned potential relaxed."]}, "run_times": {"this_property": ["Our DFT code, r²SCAN single point with electric field gradients (9 atoms, 3,600 k-points): 2.4 min on 4 vCPUs (Intel Xeon).", "Our DFT code, r²SCAN single point with electric field gradients on a coarser k-mesh as a check (9 atoms, 1,620 k-points): 65 s on 4 vCPUs (Intel Xeon).", "Our DFT code, r²SCAN single point (9 atoms, 735 k-points): 19 s on 4 vCPUs (AMD EPYC).", "Together these used 15 vCPU-minutes."]}}